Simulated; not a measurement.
{"what": "The passage of one O atom through monolayer h-BN with a single B vacancy.", "series": ["Non-metal atoms through monolayer h-BN with a single B vacancy (the atom changes)", "O atoms through openings in monolayer h-BN (the opening changes)"], "method": "Plane-wave PAW DFT in VASP 6.6.1, with Gaussian smearing of 0.01 eV, and a correction of the energy for the cell's dipole. Structures, and every value that names no other method, are from r²SCAN+rVV10 on Γ alone, at its own lattice constant. Structures, paths and vibrations are on quicker settings (450 eV, coarser grids and softer datasets), and the values under energies are single points at 500 eV. At each minimum and top the next lower total moment was tried too. So was the next higher, if the free guest and the empty sheet have that much, if moments were opposed, or if the gap for turning a spin was under 1.2 eV. Where a low-lying state had two or more unpaired electrons on separate atoms, one start with those opposed was tried as well. The values of HSE06+D3(BJ), rev-vdW-DF2, RPBE+D3(0) are single points at those structures, from r²SCAN+rVV10's lowest spin state and any of another total within 0.4 eV, and not their own minima or saddles. D3 is added by the library dftd3, with no three-body term. The periodic cell is neutral, with one guest, and the sheet free-standing, with no substrate or field. Spin is collinear, with no spin–orbit coupling. Energies are static, with no zero-point or thermal terms, except where they say so.", "search": "The learned potential PET-MAD-S 1.6 proposed the structures: it dropped the atom on up to ten spots of each face (or of one, where they're alike) and put it at 16 random places in the sheet, all within 2.3 Å of the defect's middle, and relaxed 4 ways through, of which 2 had their minima relaxed in DFT. The minima and tops given here were then relaxed in r²SCAN+rVV10, with every atom free and the cell fixed, by our own optimiser. A hop's images were roughly relaxed across it, each with a spring to its proposed place, and its saddle was then converged with no spring. A saddle's order was tested only in the guest's own vibrations. The atom was also dropped into the widest channel in r²SCAN+rVV10 itself, and straight over the potential's best landing if that lay within the sheet and no other drop had reached it. The path is the lowest over all those hops, which may be joined through copies by symmetry. Hops that looked far lower than the highest weren't climbed. No path was tried on which the atom stays behind in place of one of the sheet's, or carries one away, so a lower route may exist.", "lab_check": "This kind missed its only measured barrier: r²SCAN+rVV10 gives 4.2 eV for H through flat graphene, four times the 1.0 eV that one lab infers for it (Sun et al., arXiv:1912.09220), perhaps of another process. H's binding to graphene is within 3% of a value inferred from its lifetime on graphite, and Si's bond in graphene's vacancy within 4% of its imaged length. Six of seven observed sites or moments are right. The exception is H on h-BN, which is seen on B in a thin film, and here rests unbonded. Nothing is checked for the chalcogenides, or for a barrier at a defect.", "known_errors": "The search can miss a lower path or minimum. Two random cases that were searched again, harder and from another seed, gave the same within 1 meV, which is too few to say how often. The cell's size is still untested for atoms. The other functionals are at the main one's lattice constant, so part of their spread is strain. In graphene and h-BN, RPBE gains about 0.8 eV for each Å by which the sheet's bonds lengthen in all, which can be most of a low barrier, and rev-vdW-DF2 a third of that. ", "definitions": "A minimum counts if the guest has pulled none of the sheet's atoms from its place and lies within 3.1 Å of the defect's axis, or else only where no other was found. A landing is the lowest such one that an atom dropped from that side relaxed into, which can lie within the sheet, or any lower one on the paths at over 0.5 Å from the middle on that side, if the way from there has the same top. A barrier is the path's top over that landing, so it leaves out the energy to get away again afterwards. The binding energy is the free atom's and the empty sheet's, less that of the deepest minimum that counts, which needn't lie on the path. A height is over the sheet's middle plane, as that lies about the atom. ", "empty_sheet": {"cell": "N36B35", "lattice_constant_A": 2.498, "faces_are_alike": true, "widest_straight_channel_radius_to_the_nuclei_A": 1.55, "buckling_A": 0.58, "cell_moment_muB": {"r²SCAN+rVV10": 1.0, "HSE06+D3(BJ)": 1.0, "rev-vdW-DF2": 1.0, "RPBE+D3(0)": 1.0}, "largest_opposed_moments_in_the_atoms'_spheres_muB": {"r²SCAN+rVV10": [0.61, -0.55], "HSE06+D3(BJ)": [0.62, -0.57], "rev-vdW-DF2": [0.52, -0.38], "RPBE+D3(0)": [0.53, -0.42]}, "gap_between_the_cells_levels_at_Γ_eV": {"r²SCAN+rVV10": 1.27, "HSE06+D3(BJ)": 2.17}, "about": "It was relaxed from the lowest form that an earlier search, in our DFT code, had found from starts near the plain cut. One whose atoms have hopped to other sites could be lower.", "largest_move_as_the_opening_relaxed_A": 0.33}, "free_atom_moment_muB": {"r²SCAN+rVV10": 2.0, "HSE06+D3(BJ)": 2.0, "rev-vdW-DF2": 2.0, "RPBE+D3(0)": 2.0}, "outcome": "In r²SCAN+rVV10 the top lies 4.6 eV under the free atom, so the barrier and any rate are only those of moving between two bound sites, and not of getting free. In r²SCAN+rVV10 the opening holds the atom 3.5 eV more tightly than the perfect sheet's face does, so getting away costs more than passing.", "energies": {"barrier_from_above_eV": {"r²SCAN+rVV10": 0.49, "HSE06+D3(BJ)": 0.44, "rev-vdW-DF2": 0.51, "RPBE+D3(0)": 0.52}, "binding_energy_eV": {"r²SCAN+rVV10": 5.09, "HSE06+D3(BJ)": 5.16, "rev-vdW-DF2": 5.7, "RPBE+D3(0)": 5.19}, "top_over_the_free_atom_eV": {"r²SCAN+rVV10": -4.6, "HSE06+D3(BJ)": -4.72, "rev-vdW-DF2": -5.19, "RPBE+D3(0)": -4.67}, "deepest_minimum_over_half_a_molecule_of_O₂_eV": {"r²SCAN+rVV10": -2.28, "HSE06+D3(BJ)": -2.48, "rev-vdW-DF2": -2.63, "RPBE+D3(0)": -2.31}, "top_over_half_a_molecule_of_O₂_eV": {"r²SCAN+rVV10": -1.79, "HSE06+D3(BJ)": -2.04, "rev-vdW-DF2": -2.12, "RPBE+D3(0)": -1.79}, "deepest_minimum_over_an_adatom_on_the_perfect_sheet_eV": {"r²SCAN+rVV10": -3.54, "HSE06+D3(BJ)": -3.76, "rev-vdW-DF2": -3.76, "RPBE+D3(0)": -3.59}, "top_over_an_adatom_on_the_perfect_sheet_eV": {"r²SCAN+rVV10": -3.05, "HSE06+D3(BJ)": -3.32, "rev-vdW-DF2": -3.25, "RPBE+D3(0)": -3.06}}, "agreement": {"barrier_from_above": "The 4 functionals span 0.080 eV (16% of r²SCAN+rVV10's value), and agree on the sign.", "binding_energy": "The 4 functionals span 0.61 eV (12% of r²SCAN+rVV10's value), and agree on the sign.", "top_over_the_free_atom": "The 4 functionals span 0.59 eV (13% of r²SCAN+rVV10's value), and agree on the sign."}, "the_guest's_vibrations_per_cm": {"about": "Harmonic, and negative where imaginary. The sheet is held still, so the top's lowest, which is taken as the one along the path, can be real. Those under about 100, or 200 for H, are within the noise.", "at_the_landing_from_above": [290, 676, 719], "at_the_top": [-229, 765, 770]}, "what_zero_point_energy_would_add_to_the_barrier_eV": -0.01, "rates": {"about": "Passages a second of an atom at the upper landing, by harmonic transition-state theory with no tunnelling: the prefactor times exp(−barrier/kT). The prefactor has only the guest's own vibrations and zero-point energy, with the sheet held still and soft or imaginary modes taken as at least 50 cm⁻¹, so it's rough, by a factor of ten or more. It leaves out getting away on the far side, and the atom's leaving, pairing or etching the sheet by easier ways.", "at_25_C": {"log10_of_the_prefactor_per_s": 12.8, "log10_of_the_rate_per_s": {"r²SCAN+rVV10": 4.5, "HSE06+D3(BJ)": 5.4, "rev-vdW-DF2": 4.2, "RPBE+D3(0)": 4.0}, "spread_in_decades": 1.4}, "at_400_C": {"log10_of_the_prefactor_per_s": 12.8, "log10_of_the_rate_per_s": {"r²SCAN+rVV10": 9.2, "HSE06+D3(BJ)": 9.6, "rev-vdW-DF2": 9.0, "RPBE+D3(0)": 9.0}, "spread_in_decades": 0.6}}, "landing_from_above": {"height_A": 0.69, "nearest_neighbours_A": {"N": [1.45, 1.45]}, "moment_in_the_guest's_paw_sphere_muB": 0.11, "guest_bader_charge_e": -0.34, "largest_move_of_a_sheet_atom_A": 0.72, "cell_moment_muB": {"r²SCAN+rVV10": 1.0, "HSE06+D3(BJ)": 1.0, "rev-vdW-DF2": 1.0, "RPBE+D3(0)": 1.0}, "gap_between_the_cells_levels_at_Γ_eV": {"r²SCAN+rVV10": 1.94, "HSE06+D3(BJ)": 3.02}}, "top_of_the_path": {"height_A": -0.08, "nearest_neighbours_A": {"N": [1.44, 1.44]}, "moment_in_the_guest's_paw_sphere_muB": 0.05, "guest_bader_charge_e": -0.38, "largest_move_of_a_sheet_atom_A": 1.12, "cell_moment_muB": {"r²SCAN+rVV10": 1.0, "HSE06+D3(BJ)": 1.0, "rev-vdW-DF2": 1.0, "RPBE+D3(0)": 1.0}, "gap_between_the_cells_levels_at_Γ_eV": {"r²SCAN+rVV10": 1.85, "HSE06+D3(BJ)": 3.01}, "energy_of_deforming_the_sheet_alone_eV": 0.51}, "path": {"about": "From above to below, in r²SCAN+rVV10 on the quicker settings. Energies count from the landing from above, and the images' include the smearing's entropy. Images are only roughly relaxed, on springs, and can lie a few per cent over a saddle. Of two humps in a hop that mirror each other only one was climbed.", "steps": [{"minimum_eV": 0.0, "height_A": 0.69, "nearest_neighbours_A": {"N": [1.45, 1.45]}}, {"hop": "climbed", "top_eV": 0.48, "images_height_A": [0.69, 0.32, -0.08, -0.52, -0.64, -0.69], "images_eV": [0.0, 0.22, 0.48, 0.29, 0.19, 0.0], "images_cell_moment_muB": [1.0, 1.0, 1.0, 1.0, 1.0, 1.0]}, {"minimum_eV": 0.0, "height_A": -0.69, "nearest_neighbours_A": {"N": [1.45, 1.45]}}], "crosses_this_far_from_the_axis_A": 0.1}, "structures": {"about": "Cartesian positions in Å, from r²SCAN+rVV10, of the guest and then of 24 of the sheet's atoms about its way.", "cell": [[14.99, 0.0, 0.0], [-7.495, 12.982, 0.0], [0.0, 0.0, 14.0]], "empty": ["N 1.34 -0.77 -0.01", "B -1.26 2.15 0.11", "N 0.02 1.58 0.28", "N -1.25 3.61 0.11", "B 1.22 -2.18 0.00", "N 2.49 -2.88 0.02", "B 2.49 0.03 -0.01", "N 3.75 -0.72 -0.02", "B 1.28 2.18 0.11", "N 2.52 1.46 0.01", "B 0.00 4.33 0.10", "N 1.26 3.63 0.10", "B 3.74 -2.16 0.00", "B 3.76 2.18 -0.01", "N -3.75 -0.73 -0.11", "B -3.75 -2.17 -0.10", "N -2.51 -2.90 -0.10", "B -2.50 0.01 -0.12", "N -1.36 -0.81 -0.30", "B -3.75 2.16 0.00", "N -2.50 1.44 -0.01", "B 0.00 -4.34 0.01", "B -1.25 -2.20 -0.12", "N -0.01 -2.91 -0.02"], "landing_from_above": ["O -0.14 0.08 0.69", "N 1.42 -0.82 -0.72", "B -1.30 2.18 0.25", "N -0.07 1.45 0.21", "N -1.27 3.61 0.12", "B 1.28 -2.17 -0.33", "N 2.53 -2.91 -0.27", "B 2.53 -0.03 -0.33", "N 3.79 -0.74 -0.27", "B 1.23 2.10 0.05", "N 2.48 1.40 -0.06", "B -0.01 4.31 0.06", "N 1.23 3.56 0.03", "B 3.78 -2.18 -0.26", "B 3.73 2.14 -0.03", "N -3.76 -0.70 0.12", "B -3.74 -2.15 0.06", "N -2.47 -2.84 0.03", "B -2.54 0.04 0.25", "N -1.29 -0.66 0.21", "B -3.78 2.18 0.24", "N -2.54 1.47 0.35", "B 0.01 -4.30 -0.03", "B -1.20 -2.11 0.05", "N 0.03 -2.84 -0.06"], "top_of_the_path": ["O -0.12 0.07 -0.25", "N 1.57 -0.91 -1.09", "B -1.31 2.19 0.11", "N -0.08 1.47 0.08", "N -1.27 3.62 0.17", "B 1.32 -2.19 -0.54", "N 2.55 -2.92 -0.28", "B 2.56 -0.05 -0.53", "N 3.80 -0.74 -0.28", "B 1.22 2.10 -0.06", "N 2.46 1.39 -0.27", "B -0.01 4.31 0.13", "N 1.23 3.56 0.05", "B 3.79 -2.19 -0.21", "B 3.72 2.13 -0.14", "N -3.77 -0.71 0.17", "B -3.74 -2.15 0.13", "N -2.47 -2.84 0.04", "B -2.55 0.04 0.11", "N -1.32 -0.67 0.08", "B -3.79 2.19 0.13", "N -2.55 1.47 0.09", "B 0.01 -4.29 -0.14", "B -1.21 -2.11 -0.06", "N 0.03 -2.83 -0.27"]}, "run_times": ["r²SCAN+rVV10 relaxations of the perfect sheet's unit in VASP, at eight lattice constants (2 atoms): 412 s on 8 vCPUs (AMD EPYC).", "r²SCAN+rVV10 relaxation in VASP, with any trials of other spin states, 6 runs (71 to 72 atoms): 1,715 to 4,377 s each on 16 vCPUs (AMD EPYC, Intel Xeon).", "a search for resting places and paths, by the learned potential PET-MAD-S 1.6 (72 atoms): 670 s on 8 vCPUs (AMD EPYC).", "r²SCAN+rVV10 relaxation of one image across its path, in VASP, 41 runs (72 atoms): 817 to 5,216 s each on 16 vCPUs (AMD EPYC, Intel Xeon).", "r²SCAN+rVV10 search for a saddle in VASP, with the guest's vibrations and any trials of other spin states there, 3 runs (72 atoms): 2,271 to 6,180 s each on 16 vCPUs (AMD EPYC, Intel Xeon).", "r²SCAN+rVV10 search for a saddle in VASP, which didn't settle, 6 runs (72 atoms): 4,922 to 14,808 s each on 16 vCPUs (AMD EPYC, Intel Xeon).", "single points in VASP, with any trials of other spin states, by r²SCAN+rVV10, rev-vdW-DF2, RPBE+D3(0), 3 runs (71 to 72 atoms): 1,464 to 1,707 s each on 16 vCPUs (AMD EPYC).", "single points in VASP, with any trials of other spin states, by r²SCAN+rVV10, HSE06+D3(BJ), 3 runs (71 to 72 atoms): 725 to 922 s each on 32 vCPUs (AMD EPYC, Intel Xeon).", "single points in VASP, with any trials of other spin states, by r²SCAN+rVV10 (71 atoms): 2,373 s on 16 vCPUs (Intel Xeon).", "the guest's vibrations by finite differences, in r²SCAN+rVV10, in VASP (72 atoms): 1,254 s on 16 vCPUs (AMD EPYC).", "single points in VASP, with any trials of other spin states, by r²SCAN+rVV10, rev-vdW-DF2, RPBE+D3(0), 2 runs (1 to 2 atoms): 364 to 375 s each on 8 vCPUs (AMD EPYC, Intel Xeon).", "single points in VASP, with any trials of other spin states, by r²SCAN+rVV10, HSE06+D3(BJ), 2 runs (1 to 2 atoms): 312 to 446 s each on 8 vCPUs (AMD EPYC).", "single points in VASP, with any trials of other spin states, by r²SCAN+rVV10 (1 atoms): 135 s on 8 vCPUs (AMD EPYC).", "r²SCAN+rVV10 relaxation in VASP, with any trials of other spin states (2 atoms): 500 s on 8 vCPUs (AMD EPYC)."]}